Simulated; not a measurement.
{"formula": "YPtGa2", "space_group": "Cmcm", "property": "electric field gradients and quadrupole couplings", "method": {"name": "r²SCAN", "program": "dft", "known_error": "These runs use's own PAW data, which differ from the ground state's."}, "notes": ["The gradients are for atoms at rest. Vzz is the tensor's principal value of largest size. A coupling is the size of eQVzz/h, for the isotope's tabulated quadrupole moment Q (Stone, IAEA, INDC(NDS)-0833, 2021).", "Spin–orbit coupling is left out, which can move the gradients at and beside Pt. In our tests it moved some heavy elements' by next to nothing, and Bi's in Bi₂Se₃ by over half.", "We haven't compared a gradient at Pt with measurement, so the known error doesn't cover it."], "caution": "Some of these results are doubtful; see the notes after them.", "structure": {"cell": {"a": 4.364, "b": 10.134, "c": 6.627}, "sites": [["Y", "4c", 0, 0.0859, 0.25], ["Pt", "4c", 0, 0.7971, 0.25], ["Ga", "8f", 0, 0.3695, 0.0536]], "relaxed_in": "r²SCAN", "starting_structure": "a calculated one from the Alexandria database"}, "values": {"sites": {"Y": {"Vzz_1e21_V_per_m2": -5.6, "asymmetry": 0.93}, "Pt": {"Vzz_1e21_V_per_m2": 12.7, "asymmetry": 0.2, "Vzz_axis": "along c"}, "Ga": {"Vzz_1e21_V_per_m2": 4.04, "asymmetry": 0.04, "isotope": "69Ga", "quadrupole_coupling_size_MHz": 16.7, "highest_NQR_line_MHz": 8.35}}}, "ground_state": {"method": "r²SCAN", "program": "dft", "energy_above_hull_meV_per_atom": 0, "magnetic_order": "none"}, "notes_on_the_results": {"notes": ["By Löwdin's projections in the DFT code, Pt's d orbitals hold 8.94 electrons, and dxy + dx²−y² − (dxz + dyz)/2 − dz² is +0.03, with z along the axis of Vzz. These counts move charge from anions to cations, so they compare only between sites with like neighbours, and to about 0.03 electron. A positive imbalance makes Vzz more positive, but uneven p orbitals, which aren't counted, often outweigh it.", "The gradient at Pt is what is left of large parts that cancel.", "At Y and Ga, a coarser mesh of k-points may change the gradient by up to a quarter, or by 0.04 × 10²¹ V/m² where it is small.", "Where the asymmetry is near 1, Vzz's sign and axis say little."]}, "run_times": {"this_property": ["r²SCAN single point with electric field gradients (8 atoms, 2,688 k-points): 2.7 min on 4 vCPUs (Intel Xeon).", "r²SCAN single point with electric field gradients on a coarser k-mesh as a check (8 atoms, 1,350 k-points): 37 s on 4 vCPUs (Intel Xeon).", "r²SCAN single point (8 atoms, 600 k-points): 32 s on 4 vCPUs (AMD EPYC).", "Together these used 15 vCPU-minutes."]}}